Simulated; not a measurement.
{"formula": "GaAlSb2", "space_group": "P-4m2", "property": "a dopant's or impurity's charge states, levels and formation energy", "of": {"defect": "Ru on Ga's site"}, "series": ["Guests on Ga's site in GaAlSb2 (P-4m2)", "Ru on Ga's site in different crystals"], "results": {"r²SCAN+rVV10": {"method": {"name": "r²SCAN+rVV10 supercell at one k-point, searched from several starting structures in PBEsol, corrected for its size, and set against HSE06's band edges, with the energies of the states that are stable or nearly so from a larger supercell of 96 atoms at four k-points", "program": "VASP 6.6.1 for the supercells and the alignment of the band edges, and our DFT code for the host's permittivities, gap in HSE06 and competing phases, with our own scripts for the search, the relaxations and the size correction", "known_error": "As it's run here, against 33 measured levels of 4d and 5d metals on a site (21 in Si or Ge), this method was 0.18 eV off on average, or 14% of the gap (35% at worst), and mostly too high, where guessing mid-gap is 26% off. Any that it didn't find in the gap (5) count as at its edge. That passed our mark. The tests of the method as it's run here weren't blind: the calculation, and our rules for which values count, were refined after results on those cases had been seen, though nothing was fitted to them. Formation energies were checked only for 8 interstitial 3d metals in Si, and were 0.43 eV (16%) from measured ones on average, and mostly too low.", "formation_energies": "They are VASP's, all raised by 0.04 eV, which is our DFT code's difference from it on single points at a charge of +1, each with its own elements. That is because VASP's PAW files here are lighter."}, "values": {"host_band_gap_in_HSE06_eV": 1.09, "stable_charges": [1, 0, -1], "transition_levels": [{"charges": "+1/0", "above_valence_band_eV": 0.55, "below_conduction_band_eV": 0.55}, {"charges": "0/-1", "above_valence_band_eV": 0.87, "below_conduction_band_eV": 0.23}], "formation_energy_with_fermi_level_at_valence_band_top_eV": {"+1": 2.73, "0": 3.28, "-1": 4.15, "-2": 5.33, "-3": 7.2}, "formation_energy_with_fermi_level_in_mid_gap_eV": 3.28, "growth_for_these_energies": {"favours_the_defect": "most", "chemical_potentials_from_elements_at_0_K_eV": {"Ru": -1.3, "Ga": -0.41}, "in_equilibrium_with": ["elemental Sb", "solid GaSb from the Materials Project", "solid AlSb from the Materials Project", "solid RuAl₂ from the Materials Project"]}, "unpaired_electrons": {"+1": 0, "0": 1, "-1": null}, "capture_of_a_carrier": {"check_of_the_relaxation_energy": {"method": "r²SCAN+rVV10 in VASP, on its own structures, corrected for each cell's size", "in_the_first_supercell_at_one_k_point_eV": 0.17, "in_96_atoms_with_four_k_points_eV": 0.11, "note": "If the defect's level is nearly degenerate, those four can hide a real Jahn–Teller distortion, and that cell's value may itself be too low."}, "doubt": "In r²SCAN+rVV10 a larger supercell with four k-points makes the relaxation energy 35% lower. If the defect's level is nearly degenerate, those four can hide a real Jahn–Teller distortion, and that cell's value may itself be too low. Neither cell's value is known to be right. This capture's own is the first cell's, so it and the distance, Huang–Rhys factor, barrier and emission that go with it can't be trusted. The zero-phonon line doesn't depend on it.", "charge_before": 0, "captures": "hole", "zero_phonon_line_eV": 0.55, "relaxation_energy_eV": 0.17, "mean_phonon_energy_meV": 16, "huang_rhys_factor": null, "classical_barrier_to_nonradiative_capture_eV": null, "emission_peak_if_radiative_eV": null, "emission_width_at_300_K_eV": null}}, "bader_charges": {"method": "Bader's partition of r²SCAN+rVV10's density in our DFT code, on VASP's structures and spins, in units of e. They are usually much smaller than formal charges.", "by_the_cell's_charge": {"+1": {"guest": -0.25, "atom_that_it_replaces": 0.4, "nearest_neighbours": [{"element": "Sb", "count": 4, "mean_charge": -0.84, "in_the_perfect_crystal": -1.12}]}, "0": {"guest": -0.25, "atom_that_it_replaces": 0.4, "nearest_neighbours": [{"element": "Sb", "count": 4, "mean_charge": -0.91, "in_the_perfect_crystal": -1.12}]}, "−1": {"guest": -0.26, "atom_that_it_replaces": 0.4, "nearest_neighbours": [{"element": "Sb", "count": 4, "mean_charge": -0.99, "in_the_perfect_crystal": -1.12}]}}}, "second_code": {"method": "Our DFT code repeated the stable states in r²SCAN+rVV10 as single points on VASP's structures and spins, with its own PAW files and its own energies of the elements. It then searched each for a lower electronic state, with the spin free and the atoms held. The structures, the band edges, any change in a larger supercell and any hydrogen-like estimate are taken from the first calculation, so those aren't checked.", "levels_above_valence_band": {"(+1/0)": {"VASP_eV": 0.55, "dft_eV": 0.54, "difference_as_percent_of_the_gap": -0.3}, "(0/−1)": {"VASP_eV": 0.87, "dft_eV": 0.86, "difference_as_percent_of_the_gap": -0.3}}, "formation_energy_from_the_elements_in_mid_gap": {"VASP_eV": 2.35, "dft_eV": 2.39, "difference_as_percent": 1.7}, "search_by_charge": {"+1": "It found no state more than 0.05 eV lower.", "0": "It found no state more than 0.05 eV lower.", "−1": "It found no state more than 0.05 eV lower."}}, "g0w0": {"method": "Our DFT code ran G₀W₀ from r²SCAN, without spin–orbit coupling, on the host's own cell, with a k-mesh of 5×5×3, and on the defect's closed shells, with the supercell's 48 sites and one k-point. A closed shell's quasiparticle gives the level with the atoms held, and our own code corrects that for the cell's size, taking its charge as a point. VASP's energy of the relaxation that follows is added where an electron leaves, and subtracted where one arrives. A level that takes several electrons at once is the mean of its steps. These levels weren't converged in the cell's size or checked against measurements, and a d or f level can depend strongly on the functional from which G₀W₀ starts.", "host's_gap_eV": 1.2, "levels": {"(+1/0)": {"r²SCAN+rVV10's_level_as_percent_of_HSE06's_gap": 50, "G₀W₀'s_level_above_its_valence_band_eV": 0.61, "as_percent_of_its_gap": 51, "steps": [{"from_charge": 1, "to_charge": 0, "G₀W₀'s_level_with_the_atoms_held_eV": 0.71, "r²SCAN+rVV10's_relaxation_energy_eV": 0.14, "change_in_a_larger_supercell_eV": 0.04}]}}}}, "HSE06": {"method": {"name": "HSE06 supercell at one k-point, with the atoms relaxed from where r²SCAN+rVV10 left them after a search in PBEsol, and corrected for its size, with r²SCAN+rVV10's changes of energy in a larger supercell of 96 atoms at four k-points", "program": "Our DFT code, after the semilocal runs in VASP 6.6.1, with our own scripts for the search, the relaxations and the size correction", "known_error": "As it's run here, against 33 measured levels of 4d and 5d metals on a site (21 in Si or Ge), this method was 0.12 eV off on average, or 10% of the gap (32% at worst), and mostly too high, where guessing mid-gap is 26% off. Any that it didn't find in the gap (6) count as at its edge. That passed our mark. The tests of the method as it's run here weren't blind: the calculation, and our rules for which values count, were refined after results on those cases had been seen, though nothing was fitted to them."}, "values": {"host_band_gap_eV": 1.09, "stable_charges": [1, 0, -1, -2], "transition_levels": [{"charges": "+1/0", "above_valence_band_eV": 0.4, "below_conduction_band_eV": 0.69}, {"charges": "0/-1", "above_valence_band_eV": 0.73, "below_conduction_band_eV": 0.36}, {"charges": "-1/-2", "above_valence_band_eV": 1.05, "below_conduction_band_eV": 0.04}], "capture_of_a_carrier": {"charge_before": 1, "captures": "electron", "zero_phonon_line_eV": 0.69, "relaxation_energy_eV": 0.16, "mean_phonon_energy_meV": 18, "huang_rhys_factor": 8.8, "classical_barrier_to_nonradiative_capture_eV": 0.44, "emission_peak_if_radiative_eV": 0.53, "emission_width_at_300_K_eV": 0.22}}}, "DD-RSH-CAM": {"method": {"name": "DD-RSH-CAM supercell at one k-point, with the atoms relaxed from where r²SCAN+rVV10 left them after a search in PBEsol, and corrected for its size, with r²SCAN+rVV10's changes of energy in a larger supercell of 96 atoms at four k-points", "program": "Our DFT code, after the semilocal runs in VASP 6.6.1, with our own scripts for the search, the relaxations and the size correction", "known_error": "As it's run here, against 31 measured levels of 4d and 5d metals on a site (21 in Si or Ge), this method was 0.17 eV off on average, or 13% of the gap (32% at worst), and mostly too high, where guessing mid-gap is 25% off. Any that it didn't find in the gap (6) count as at its edge. That passed our mark. It gave no value for 2 more. The tests of the method as it's run here weren't blind: the calculation, and our rules for which values count, were refined after results on those cases had been seen, though nothing was fitted to them."}, "values": {"host_band_gap_eV": 1.16, "stable_charges": [1, 0, -1, -2], "transition_levels": [{"charges": "+1/0", "above_valence_band_eV": 0.37, "below_conduction_band_eV": 0.79}, {"charges": "0/-1", "above_valence_band_eV": 0.64, "below_conduction_band_eV": 0.52}, {"charges": "-1/-2", "above_valence_band_eV": 0.97, "below_conduction_band_eV": 0.2}], "capture_of_a_carrier": {"check_of_the_relaxation_energy": {"method": "r²SCAN+rVV10 in VASP, on its own structures, corrected for each cell's size", "in_the_first_supercell_at_one_k_point_eV": 0.12, "in_96_atoms_with_four_k_points_eV": 0.1}, "charge_before": -1, "captures": "hole", "zero_phonon_line_eV": 0.64, "relaxation_energy_eV": 0.15, "mean_phonon_energy_meV": 20, "huang_rhys_factor": 7.8, "classical_barrier_to_nonradiative_capture_eV": 0.39, "emission_peak_if_radiative_eV": 0.49, "emission_width_at_300_K_eV": 0.22}}}}, "formation_energy_from_the_elements_in_mid_gap": {"about": "The guest comes from its element at 0 K, and any atom that it replaces returns to its own, so no compound limits their chemical potentials. The Fermi level is in the middle of HSE06's gap, and each method has its own lowest charge there. The elements have r²SCAN's structures and magnetic orders in each method, but for weak moments and moves worth under 0.05 eV, and any change that r²SCAN found in a larger supercell is added in each. Unless it's noted otherwise, the r²SCAN and rev-vdW-DF2 values are VASP's, shifted by our DFT code's difference from it on single points in r²SCAN. The HSE06 value comes from the same code and supercells as its levels, with no dispersion forces. The rev-vdW-DF2 value comes from single points in VASP on r²SCAN's structures and spins, at each charge within 0.5 eV of the lowest in r²SCAN. HSE06's and rev-vdW-DF2's formation energies haven't been checked against measurements. The charge in mid-gap is +1 in r²SCAN+rVV10, 0 in HSE06, +1 in rev-vdW-DF2. HSE06's value rests on elemental Ru, and a hybrid is poorly suited to a metal with partly filled d bands.", "r²SCAN+rVV10": {"program": "VASP, shifted towards our DFT code", "charge": 1, "energy_eV": 2.39}, "HSE06": {"program": "our DFT code", "charge": 0, "energy_eV": 2.16, "by_charge_with_fermi_level_at_valence_band_top_eV": {"+1": 1.76, "0": 2.16, "−1": 2.9, "−2": 3.95}}, "rev-vdW-DF2": {"program": "VASP, shifted towards our DFT code", "charge": 1, "energy_eV": 2.27}, "agreement": {"on_the_sign": "they agree", "spread_eV": 0.23, "spread_as_percent_of_the_mean_size": 10}}, "explaining_quantities": {"about": "These are for the first supercell, and the charges that came out stable, except those whose energy is only an estimate. Each functional relaxes from the last one's structure, and stops once it's predicted to gain under 8 meV more (16 in r²SCAN, after its first step), so distances may be a few hundredths of an Å off its own minimum, or still the last one's. One k-point can split bonds that should be equal, by as much as 6% for a soft centre in a narrow gap, and so a splitting of that size doesn't show a real distortion. A guest's move off its site may be false too. Orbitals are Kohn–Sham ones at the supercell's one k-point, which misses the band edges, and count from that functional's own valence-band top with no correction for the cell's charge, so they aren't transition levels. The nearest atoms needn't all be bonded.", "host_band_edges_on_r²SCAN+rVV10's_structure_with_the_mean_potentials_aligned": {"r²SCAN+rVV10": {"valence_band_top_eV": 0.0, "conduction_band_bottom_eV": 0.73}, "HSE06": {"valence_band_top_eV": -0.23, "conduction_band_bottom_eV": 0.86}}, "host_static_permittivity_in_r²SCAN_principal_values": [13.6, 13.6, 13.6], "r²SCAN+rVV10": {"moments_and_shares": "within VASP's atomic spheres", "nearest_atoms_of_the_replaced_atom_Å": {"Sb": [2.65, 2.65, 2.65, 2.65]}, "by_charge": {"+1": {"nearest_atoms_Å": {"Sb": [2.55, 2.55, 2.56, 2.57]}, "guest_off_its_site_Å": 0.08, "largest_move_of_a_host_atom_Å": 0.16, "the_cell's_moment_μB": 0, "highest_filled_orbital": {"eV": -0.39, "percent_on_the_guest": 14}, "lowest_empty_orbital": {"eV": 0.54, "percent_on_the_guest": 52}}, "0": {"nearest_atoms_Å": {"Sb": [2.56, 2.56, 2.57, 2.57]}, "guest_off_its_site_Å": 0.07, "largest_move_of_a_host_atom_Å": 0.14, "the_cell's_moment_μB": 1, "moment_on_the_guest_μB": 0.58, "highest_filled_orbital": {"eV": 0.21, "percent_on_the_guest": 49}, "lowest_empty_orbital": {"eV": 0.67, "percent_on_the_guest": 51}}, "-1": {"is_settled": false, "nearest_atoms_Å": {"Sb": [2.56, 2.56, 2.58, 2.58]}, "guest_off_its_site_Å": 0.01, "largest_move_of_a_host_atom_Å": 0.14, "the_cell's_moment_μB": 2, "moment_on_the_guest_μB": 1.13, "highest_filled_orbital": {"eV": 0.41, "percent_on_the_guest": 49}, "lowest_empty_orbital": {"eV": 0.93, "percent_on_the_guest": 49}}}}, "HSE06": {"moments_and_shares": "Hirshfeld's and Voronoi's, in our DFT code", "nearest_atoms_of_the_replaced_atom_Å": {"Sb": [2.65, 2.65, 2.66, 2.66]}, "by_charge": {"+1": {"nearest_atoms_Å": {"Sb": [2.54, 2.54, 2.55, 2.56]}, "guest_off_its_site_Å": 0.07, "largest_move_of_a_host_atom_Å": 0.16, "the_cell's_moment_μB": 0, "highest_filled_orbital": {"eV": -0.41, "percent_on_the_guest": 5}, "lowest_empty_orbital": {"eV": 0.88, "percent_on_the_guest": 32}}, "0": {"nearest_atoms_Å": {"Sb": [2.56, 2.56, 2.56, 2.57]}, "guest_off_its_site_Å": 0.08, "largest_move_of_a_host_atom_Å": 0.15, "the_cell's_moment_μB": 1, "moment_on_the_guest_μB": 0.66, "highest_filled_orbital": {"eV": 0.07, "percent_on_the_guest": 26}, "lowest_empty_orbital": {"eV": 1.01, "percent_on_the_guest": 32}}, "-1": {"nearest_atoms_Å": {"Sb": [2.57, 2.57, 2.59, 2.6]}, "guest_off_its_site_Å": 0.03, "largest_move_of_a_host_atom_Å": 0.15, "the_cell's_moment_μB": 2, "moment_on_the_guest_μB": 1.32, "highest_filled_orbital": {"eV": 0.29, "percent_on_the_guest": 26}, "lowest_empty_orbital": {"eV": 1.26, "percent_on_the_guest": 33}}, "-2": {"nearest_atoms_Å": {"Sb": [2.6, 2.6, 2.6, 2.6]}, "guest_off_its_site_Å": 0.01, "largest_move_of_a_host_atom_Å": 0.08, "the_cell's_moment_μB": 3, "moment_on_the_guest_μB": 1.91, "highest_filled_orbital": {"eV": 0.66, "percent_on_the_guest": 25}, "lowest_empty_orbital": {"eV": 1.77, "percent_on_the_guest": 19}}}}, "DD-RSH-CAM": {"moments_and_shares": "Hirshfeld's and Voronoi's, in our DFT code", "nearest_atoms_of_the_replaced_atom_Å": {"Sb": [2.66, 2.66, 2.66, 2.66]}, "by_charge": {"+1": {"nearest_atoms_Å": {"Sb": [2.53, 2.53, 2.54, 2.55]}, "guest_off_its_site_Å": 0.08, "largest_move_of_a_host_atom_Å": 0.18, "the_cell's_moment_μB": 0, "highest_filled_orbital": {"eV": -0.41, "percent_on_the_guest": 5}, "lowest_empty_orbital": {"eV": 0.94, "percent_on_the_guest": 31}}, "0": {"nearest_atoms_Å": {"Sb": [2.55, 2.56, 2.57, 2.57]}, "guest_off_its_site_Å": 0.07, "largest_move_of_a_host_atom_Å": 0.16, "the_cell's_moment_μB": 1, "moment_on_the_guest_μB": 0.91, "highest_filled_orbital": {"eV": 0.0, "percent_on_the_guest": 22}, "lowest_empty_orbital": {"eV": 0.98, "percent_on_the_guest": 29}}, "-1": {"nearest_atoms_Å": {"Sb": [2.57, 2.58, 2.61, 2.61]}, "guest_off_its_site_Å": 0.01, "largest_move_of_a_host_atom_Å": 0.14, "the_cell's_moment_μB": 2, "moment_on_the_guest_μB": 1.61, "highest_filled_orbital": {"eV": 0.19, "percent_on_the_guest": 21}, "lowest_empty_orbital": {"eV": 1.18, "percent_on_the_guest": 28}}, "-2": {"nearest_atoms_Å": {"Sb": [2.61, 2.61, 2.61, 2.62]}, "guest_off_its_site_Å": 0.01, "largest_move_of_a_host_atom_Å": 0.08, "the_cell's_moment_μB": 3, "moment_on_the_guest_μB": 2.13, "highest_filled_orbital": {"eV": 0.57, "percent_on_the_guest": 20}, "lowest_empty_orbital": {"eV": 1.85, "percent_on_the_guest": 11}}}}}, "structure": {"host": {"relaxed_in": "r²SCAN+rVV10", "relaxed_by": "our DFT code", "cell": {"a": 4.338, "c": 6.129}, "sites": [["Ga", "1a", 0, 0, 0], ["Al", "1c", 0.5, 0.5, 0.5], ["Sb", "2g", 0, 0.5, 0.2487]], "starting_structure": "an ordered model of a disordered alloy, made by putting other elements into a structure from the Materials Project or the Crystallography Open Database and relaxing it with the learned potential PET-OMat"}, "defect_in_r²SCAN+rVV10": {"supercell_vectors_Å": [[-4.338, -8.677, -6.129], [4.338, -8.677, 6.129], [-8.677, 4.338, 6.129]], "the_16_nearest_atoms_from_the_guest_by_charge_Å": {"+1": [["Sb", -2.06, 0.0, -1.51], ["Sb", 2.04, 0.01, -1.53], ["Sb", -0.03, 2.15, 1.39], ["Sb", -0.02, -2.17, 1.38], ["Al", 2.16, 2.15, 2.96], ["Al", 2.16, -2.16, 2.96], ["Al", -2.19, -2.16, 2.97], ["Al", -2.2, 2.16, 2.98], ["Ga", 4.3, -0.01, -0.06], ["Ga", -4.33, 0.01, -0.05], ["Al", 2.12, -2.17, -3.13], ["Al", -2.14, -2.17, -3.14], ["Al", -2.14, 2.18, -3.14], ["Ga", 0.0, 4.38, -0.13], ["Al", 2.14, 2.18, -3.14], ["Ga", -0.02, -4.38, -0.14]], "0": [["Sb", -0.04, 2.07, 1.51], ["Sb", -2.2, 0.0, -1.32], ["Sb", -0.02, -2.08, 1.51], ["Sb", 2.19, 0.0, -1.34], ["Al", 2.15, -2.15, -2.95], ["Al", 2.17, 2.15, -2.95], ["Al", -2.18, 2.15, -2.96], ["Al", -2.18, -2.14, -2.96], ["Al", 2.14, 2.14, 3.08], ["Ga", -0.04, 4.33, 0.05], ["Ga", 0.0, -4.33, 0.04], ["Al", 2.14, -2.15, 3.09], ["Al", -2.18, -2.15, 3.1], ["Al", -2.19, 2.15, 3.11], ["Ga", 4.43, -0.01, 0.07], ["Ga", -4.44, 0.0, 0.09]], "-1, not settled": [["Sb", -0.01, 2.04, 1.55], ["Sb", 0.01, -2.04, 1.55], ["Sb", -2.12, 0.0, -1.47], ["Sb", 2.12, 0.0, -1.48], ["Ga", 0.0, -4.25, 0.02], ["Ga", -0.02, 4.25, 0.03], ["Al", -2.18, -2.14, -3.06], ["Al", 2.18, -2.14, -3.06], ["Al", 2.18, 2.14, -3.06], ["Al", -2.19, 2.14, -3.05], ["Ga", 4.33, 0.01, -0.03], ["Ga", -4.33, 0.0, -0.03], ["Al", -2.17, -2.16, 3.09], ["Al", 2.17, -2.17, 3.09], ["Al", 2.16, 2.19, 3.08], ["Al", -2.17, 2.18, 3.08]]}}}, "notes": {"on all the methods": ["Charges from +1 to −3 were calculated, in a supercell of 48 atoms whose images lie 11.5 Å apart. There, at one mean-value k-point, away from Γ, VASP relaxed 43 defect structures with PBEsol, and then, with r²SCAN+rVV10, the best at each charge that the defect held. A relaxation stops, often at its first step in the second functional, once it is predicted to gain under 4 meV more in the first or 8 meV in the second (16 after its first step), and that gain is counted. One that runs out of steps may have up to 50 meV left. The size correction (after Kumagai and Oba) uses a static permittivity of 13.6. Of the structures in PBEsol, 16 began from random distortions, at charges of +1, 0, −1 and −2. Where PBEsol left other forms near the best there, the lowest few were relaxed in r²SCAN+rVV10 too. That stage found no clearly lower state that is counted. Since the first supercell's size can decide between close structures, one more of them, at a charge of 0, was relaxed in r²SCAN+rVV10 in a larger one too. No clearly lower state came of that.", "Only the nearest neighbours are listed, so longer bonds may be left out.", "Every value leaves out spin–orbit coupling, which in r²SCAN+rVV10 narrows the host's gap by 0.21 eV (28%).", "The host was relaxed with its symmetry kept. On a coarser k-mesh that both codes took, VASP's gap with the supercell's PAW files differs from our DFT code's in HSE06 by +0.032 eV (+2.9%), and in DD-RSH-CAM by +0.132 eV (+11.2%). The conduction-band bottom is set by our DFT code's gap, so depths below it from VASP's cells would change by as much against VASP's own.", "DD-RSH-CAM's share of exact exchange comes from the electronic permittivity in r²SCAN, and wasn't made self-consistent. Fitted to the screening in the random-phase approximation on r²SCAN's bands, its inverse range is 1.15 Å⁻¹.", "The search can still miss a lower structure. In 91 settled defects of a random sample, twelve further random starting structures at each charge that they held lowered the least energy at some Fermi level by over 0.1 eV in 11, in r²SCAN's first supercell. The median of those falls was 0.4 eV (17% of the gap), and the largest 1.9 eV. Counting unstable charges too, 27 of 424 states fell by over 0.1 eV. This record's values include no such further random structures.", "To scale any error here, 0.1 eV is 9.1% of this crystal's gap in HSE06. The tests and other runs of ours that the methods' notes cite mostly used earlier builds of the programs."], "on r²SCAN+rVV10": ["Aligned by the mean electrostatic potential, HSE06's valence-band top lies 0.23 eV below r²SCAN+rVV10's, and its conduction-band bottom 0.13 eV above r²SCAN+rVV10's, whose gap is 0.73 eV with the supercell's settings. Unless it is said below, a deep level stays put while those edges move, so its depth changes by that edge's shift.", "With r²SCAN+rVV10, VASP also relaxed the states that are stable or nearly so in a larger supercell, of 96 atoms whose images lie 15.0 Å apart, and corrected them likewise. That changed their energies by +0.15 eV at +1, +0.19 eV at 0, +0.19 eV at −1 and 0.00 eV at −2. In that cell they and the perfect crystal were last relaxed with four k-points in place of one, which by itself changed their energies by up to 0.10 eV. The results include those changes, while the structures and the relaxation that follows a capture are the first cell's. Any other charge takes the change of the nearest one that was repeated. Counting from the valence-band top, the first cell alone gave (+1/0) at 0.51 eV; (0/−1) at 0.86 eV. A still larger cell might move the formation energy by up to as much again, either way.", "At a charge of −1, with two unpaired electrons and 80% of the atoms' spin on one Ru, it has 4 Sb at 2.57 Å, where Ga had 4 Sb at 2.65 Å. At a charge of 0, with one unpaired electron and 74% of the atoms' spin on one Ru, it has 4 Sb at 2.56 Å, where Ga had 4 Sb at 2.65 Å. At a charge of +1, it has 4 Sb at 2.56 Å, where Ga had 4 Sb at 2.65 Å.", "These energies put the crystal 4 meV per atom above its competing phases of other formulas, which is within the functional's error, so it is taken as level with them, which narrows the chemical potentials' range or fixes them.", "At a charge of 0 the defect can capture a hole from the valence-band top, which frees 0.55 eV. The atoms then move, by 4.2 amu^½ Å in mass-weighted distance, and give 0.17 eV to phonons. By the forces that set off that motion, the phonons' mean energy is 16 meV. Any error in HSE06's gap passes into these energies. This isn't the light of a transition within Ru's own d or f shells, which wasn't calculated. In our tests of an earlier version of this method in GaN, emission peaks were 0.15 to 0.9 eV too low, or 4 to 26% of its gap. In r²SCAN+rVV10 a larger supercell with four k-points makes the relaxation energy 35% lower. If the defect's level is nearly degenerate, those four can hide a real Jahn–Teller distortion, and that cell's value may itself be too low. Neither cell's value is known to be right. This capture's own is the first cell's, so it and the distance, Huang–Rhys factor, barrier and emission that go with it can't be trusted. The zero-phonon line doesn't depend on it.", "Where Ru has a partly filled d or f shell, its levels are less sure, since r²SCAN misplaces such a shell. The spin isn't settled, since in the first supercell, with no unpaired electrons the charge of −1 lies only about 0.09 eV higher than with two.", "The chemical potentials rest on energies at 0 K in r²SCAN+rVV10, by our DFT code, of the elements, the host and any competing phases, each relaxed within its symmetry and searched for lower magnetic states in small cells. Those phases were picked from lists of known and predicted crystals by earlier calculations and learned potentials' estimates, so one may have been missed. Unmeasured cells that seem to be only the host with a little of the guest weren't counted."], "on HSE06": ["Our DFT code then relaxed the perfect cell and seven of the defect's structures in HSE06, on the same lattice but without dispersion forces. The perfect cell's atoms moved by up to 0.01 Å, which gained 0.00 eV, and the defect's structures were given the same moves beforehand. The valence-band top and the gap of 1.09 eV are HSE06's by our DFT code for the crystal's own cell, whose atoms were relaxed likewise, but on a k-mesh and with its symmetry kept. That hardly changed the gap.", "At each structure's end our DFT code searched for a lower electronic state, with the net spin free. The atoms were held in that search, so it can miss a state that is lower only once they have moved. For the states that count it found none more than 0.03 eV lower.", "With r²SCAN+rVV10, VASP also relaxed the states that are stable or nearly so in a larger supercell, of 96 atoms whose images lie 15.0 Å apart, and corrected them likewise. That changed their energies by +0.15 eV at +1, +0.19 eV at 0, +0.19 eV at −1 and 0.00 eV at −2. In that cell they and the perfect crystal were last relaxed with four k-points in place of one, which by itself changed their energies by up to 0.10 eV. HSE06 wasn't run in that cell, and its energies at those charges are given the same changes. Any other charge takes the change of the nearest one that was repeated.", "As the Fermi level rises through the gap, the defect's charge goes from +1 to 0, then −1, then −2. (+1/0) lies 0.40 eV above the valence-band top and 0.69 eV below the conduction-band bottom. (0/−1) lies 0.73 eV above the valence-band top and 0.36 eV below the conduction-band bottom. (−1/−2) lies 1.05 eV above the valence-band top and 0.04 eV below the conduction-band bottom.", "Counting from the valence-band top, the study from r²SCAN+rVV10's energies, in the same gap, has (+1/0) at 0.55 eV; (0/−1) at 0.87 eV.", "At a charge of −1, with two unpaired electrons and 66% of the atoms' spin on one Ru, it has 4 Sb at 2.57 to 2.60 Å, where Ga had 4 Sb at 2.65 Å. At a charge of 0, with one unpaired electron and 65% of the atoms' spin on one Ru, it has 4 Sb at 2.56 Å, where Ga had 4 Sb at 2.65 Å. At a charge of −2, with three unpaired electrons and 63% of the atoms' spin on one Ru, it has 4 Sb at 2.60 Å, where Ga had 4 Sb at 2.65 Å. At a charge of +1, it has 4 Sb at 2.55 Å, where Ga had 4 Sb at 2.65 Å.", "The defect's own relaxation in HSE06 gained 0.01 eV at +1, 0.01 eV at 0, 0.01 eV at −1, 0.01 eV at −2 and 0.02 eV at −3.", "At a charge of +1 the defect can capture an electron from the conduction-band bottom, which frees 0.69 eV. The atoms then move, by 4.2 amu^½ Å in mass-weighted distance, and give 0.16 eV to phonons, so the emission peaks at 0.53 eV. By the forces that set off that motion, the phonons' mean energy is 18 meV, and so the Huang–Rhys factor is 8.8. That makes the band 0.13 eV wide at half its height in the cold, and 0.22 eV at 300 K. The two states' parabolas cross 0.44 eV up, which is the classical barrier to capture without light. Any error in HSE06's gap passes into these energies. Stiff modes rule the phonons' mean energy, so the Huang–Rhys factor is a lower bound. This isn't the light of a transition within Ru's own d or f shells, which wasn't calculated. This hybrid's light, as it's calculated here, wasn't checked against measurement.", "Where Ru has a partly filled d or f shell, its levels are less sure, since its starting structures and spins come from semilocal functionals, and a hybrid too can misplace such a shell. That near the conduction-band bottom, and at so high a charge, (−1/−2) may not lie in the gap at all, given the error of the correction for the cell's size."], "on DD-RSH-CAM": ["Our DFT code then relaxed the perfect cell and seven of the defect's structures in DD-RSH-CAM, on the same lattice but without dispersion forces. The perfect cell's atoms moved by up to 0.02 Å, which gained 0.02 eV, and the defect's structures were given the same moves beforehand. The valence-band top and the gap of 1.16 eV are DD-RSH-CAM's by our DFT code for the crystal's own cell, whose atoms were relaxed likewise, but on a k-mesh and with its symmetry kept. That narrowed the gap by 0.01 eV. DD-RSH-CAM's share of exact exchange falls from 100% at short range to 8% at long range, which is the inverse of the crystal's electronic permittivity, and is half way between at 0.4 Å.", "At each structure's end our DFT code searched for a lower electronic state, with the net spin free. The atoms were held in that search, so it can miss a state that is lower only once they have moved. For the states that count it found none more than 0.03 eV lower.", "With r²SCAN+rVV10, VASP also relaxed the states that are stable or nearly so in a larger supercell, of 96 atoms whose images lie 15.0 Å apart, and corrected them likewise. That changed their energies by +0.15 eV at +1, +0.19 eV at 0, +0.19 eV at −1 and 0.00 eV at −2. In that cell they and the perfect crystal were last relaxed with four k-points in place of one, which by itself changed their energies by up to 0.10 eV. DD-RSH-CAM wasn't run in that cell, and its energies at those charges are given the same changes. Any other charge takes the change of the nearest one that was repeated.", "As the Fermi level rises through the gap, the defect's charge goes from +1 to 0, then −1, then −2. (+1/0) lies 0.37 eV above the valence-band top and 0.79 eV below the conduction-band bottom. (0/−1) lies 0.64 eV above the valence-band top and 0.52 eV below the conduction-band bottom. (−1/−2) lies 0.97 eV above the valence-band top and 0.20 eV below the conduction-band bottom.", "Counting from the valence-band top, the study from r²SCAN+rVV10's energies, in HSE06's gap of 1.1 eV, has (+1/0) at 0.55 eV; (0/−1) at 0.87 eV. That puts (+1/0) 0.55 eV and (0/−1) 0.23 eV below HSE06's conduction-band bottom.", "At a charge of −1, with two unpaired electrons and 78% of the atoms' spin on one Ru, it has 4 Sb at 2.57 to 2.61 Å, where Ga had 4 Sb at 2.66 Å. At a charge of 0, with one unpaired electron and 75% of the atoms' spin on one Ru, it has 4 Sb at 2.56 Å, where Ga had 4 Sb at 2.66 Å. At a charge of −2, with three unpaired electrons and 71% of the atoms' spin on one Ru, it has 4 Sb at 2.61 Å, where Ga had 4 Sb at 2.66 Å. At a charge of +1, it has 4 Sb at 2.54 Å, where Ga had 4 Sb at 2.66 Å.", "The defect's own relaxation in DD-RSH-CAM gained 0.02 eV at +1, 0.01 eV at 0, 0.01 eV at −1, 0.02 eV at −2 and 0.04 eV at −3.", "At a charge of −1 the defect can capture a hole from the valence-band top, which frees 0.64 eV. The atoms then move, by 4.3 amu^½ Å in mass-weighted distance, and give 0.15 eV to phonons, so the emission peaks at 0.49 eV. By the forces that set off that motion, the phonons' mean energy is 20 meV, and so the Huang–Rhys factor is 7.8. That makes the band 0.13 eV wide at half its height in the cold, and 0.22 eV at 300 K. The two states' parabolas cross 0.39 eV up, which is the classical barrier to capture without light. Any error in DD-RSH-CAM's gap passes into these energies. Stiff modes rule the phonons' mean energy, so the Huang–Rhys factor is a lower bound. This isn't the light of a transition within Ru's own d or f shells, which wasn't calculated. This hybrid's light, as it's calculated here, wasn't checked against measurement.", "Where Ru has a partly filled d or f shell, its levels are less sure, since its starting structures and spins come from semilocal functionals, and a hybrid too can misplace such a shell. That near the conduction-band bottom, and at so high a charge, (−1/−2) may not lie in the gap at all, given the error of the correction for the cell's size."]}, "run_times": ["HSE06 single point, with a search for lower states, in our DFT code, 2 runs (48 atoms): 156 to 724 s each on 8 vCPUs (AMD EPYC, Intel Xeon).", "HSE06 relaxation, with a search for lower states, in our DFT code, 9 runs (48 atoms): 327 to 1,367 s each on 8 vCPUs (AMD EPYC, Intel Xeon).", "HSE06 band edges of the host in our DFT code, 2 runs (4 atoms): 12 to 14 s each on 16 vCPUs (Intel Xeon).", "HSE06 relaxation of the host's own cell in our DFT code (4 atoms): 20 s on 8 vCPUs (Intel Xeon).", "DD-RSH-CAM single point, with a search for lower states, in our DFT code, 2 runs (48 atoms): 342 to 1,067 s each on 8 vCPUs (Intel Xeon).", "DD-RSH-CAM relaxation, with a search for lower states, in our DFT code, 8 runs (48 atoms): 171 to 4,933 s each on 8 vCPUs (AMD EPYC, Intel Xeon).", "DD-RSH-CAM band edges of the host in our DFT code, 2 runs (4 atoms): 16 to 21 s each on 16 vCPUs (Intel Xeon).", "DD-RSH-CAM relaxation of the host's own cell in our DFT code (4 atoms): 11 s on 8 vCPUs (AMD EPYC).", "HSE06 single point of a reference in our DFT code, 2 runs (2 to 4 atoms): 24 to 35 s each on 8 vCPUs (AMD EPYC).", "r²SCAN+rVV10 single point, with a search for lower states, in our DFT code, 4 runs (48 atoms): 55 to 81 s each on 8 vCPUs (AMD EPYC).", "r²SCAN+rVV10 single point of a reference in our DFT code, 2 runs (2 to 4 atoms): 4 s each on 8 vCPUs (AMD EPYC).", "G₀W₀ of the host in our DFT code (4 atoms): 13 s on 16 vCPUs (AMD EPYC).", "G₀W₀ of a doped supercell in our DFT code (48 atoms): 79 s on 16 vCPUs (AMD EPYC)."]}